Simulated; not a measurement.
{"formula": "CaZrTi2O7", "space_group": "P-1", "property": "band gap", "method": {"name": "HSE06, without phonons or spin–orbit coupling, but for the values that name the coupling", "program": "dft"}, "notes": ["HSE06's band edges were sought on its k-mesh, at points where the ground state's bands lie at or near their edges, and where its own levels pointed to a narrower gap. So a place that symmetry doesn't fix is usually taken from those bands, and is only rough.", "Coordinates of k are in the reciprocal axes of the conventional cell."], "values": {"band_gap_eV": 4.64, "gap_type": "indirect", "valence_top_at": "zone-boundary point k = (0.5, 0.5, 0.5)", "conduction_bottom_at": "near k = (0.56, 0.22, 0.11)", "least_direct_gap_eV": 4.7, "least_direct_gap_at": "zone-boundary point k = (0.5, 0, 0)", "band_gap_with_spin_orbit_eV": 4.63}, "structure": {"cell": {"a": 7.208, "b": 7.234, "c": 11.358, "alpha": 81.01, "beta": 80.86, "gamma": 60.6}, "sites": [["Ca", "2i", -0.0001, 0.2545, 0.4901], ["Ca", "2i", 0.2524, -0.0005, 0.9997], ["Zr", "2i", 0.2555, 0.4982, 0.9751], ["Zr", "2i", 0.4981, 0.2566, 0.4733], ["Ti", "2i", 0.0828, 0.9789, 0.753], ["Ti", "2i", 0.1275, 0.3758, 0.7458], ["Ti", "2i", 0.3575, 0.1349, 0.2479], ["Ti", "2i", 0.3736, 0.6297, 0.2516], ["O", "2i", 0.0395, 0.3806, 0.9174], ["O", "2i", 0.0672, 0.7218, 0.2857], ["O", "2i", 0.0778, 0.3386, 0.2821], ["O", "2i", 0.1098, 0.8281, 0.9014], ["O", "2i", 0.1628, 0.894, 0.6037], ["O", "2i", 0.21, 0.3766, 0.5709], ["O", "2i", 0.2447, 0.9454, 0.222], ["O", "2i", 0.2986, 0.0561, 0.7778], ["O", "2i", 0.3396, 0.4256, 0.7915], ["O", "2i", 0.3778, 0.6183, 0.0824], ["O", "2i", 0.3803, 0.2037, 0.0737], ["O", "2i", 0.3791, 0.6245, 0.4206], ["O", "2i", 0.3827, 0.0356, 0.4158], ["O", "2i", 0.4441, 0.3357, 0.2905]], "relaxed_in": "r²SCAN", "starting_structure": "a calculated one from the Materials Project"}, "ground_state": {"method": "r²SCAN", "program": "dft", "energy_above_hull_meV_per_atom": 0, "band_gap_eV": 3.43, "magnetic_order": "none"}, "notes_on_the_results": {"notes": ["The gap with spin–orbit coupling is HSE06's, less the 0.01 eV that the coupling takes from the gap in r²SCAN on this structure."], "on_the_method": {"known_error": "In our tests on 35 oxides of early transition metals to which it gave over 4 eV, HSE06's gap was always wider than the measured one, mostly an edge of absorption, by 1.0 eV on average."}}, "run_times": {"this_property": ["HSE06 single point with band energies (44 atoms, 12 k-points, bands at 8 k-points): 57 s on 16 vCPUs (AMD EPYC).", "r²SCAN+SOC single point with band energies (44 atoms, 24 k-points, with a search for the band edges over many further k-points): 73 s on 16 vCPUs (AMD EPYC).", "Together these used 35 vCPU-minutes.", "Of these, the runs added for a study of the band edges with spin–orbit coupling (methods run: r²SCAN+SOC) used 19 vCPU-minutes.", "A calculation may also rest on runs that weren't added for it."]}}